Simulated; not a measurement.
{"formula": "NbIr3", "space_group": "P6_3/mmc", "property": "relaxed structure and formation energy", "method": {"name": "r²SCAN", "program": "dft", "known_error": "On alloys and other crystals with few anions or none in our tests, it missed measured formation enthalpies by 0.05 eV per atom and volumes by 1.5% on average. Its competing phases and elements may have used any of our builds. Put on one zero, their energies agreed within 0.13 meV per atom in nine of ten, but about one magnetic run in fifty ended in another state."}, "notes": ["A learned potential took the relaxation's first steps, and DFT finished it. No distortion of lower symmetry was looked for, except any that an order of spins or orbitals brings, so the crystal may be unstable against one.", "The values with spin–orbit coupling rest on a further run, with no atom moved. All the others leave it out.", "The hull is built from a list of measured and predicted phases of these elements, in the same method. Most of those were relaxed by a learned potential and then loosely by DFT, which in a few left the potential's cell as it was.", "In our tests the cohesive energies of 22 transition metals missed by 0.4 eV per atom on average, and a compound carries its elements' errors in proportion.", "The states at the Fermi level are averaged over about 0.1 eV.", "The formation energy is relative to bcc Nb and fcc Ir.", "The relaxed crystal is itself among the listed phases, one from the Materials Project."], "structure": {"cell": {"a": 5.545, "c": 4.453}, "sites": [["Nb", "2c", "1/3", "2/3", 0.25], ["Ir", "6h", 0.836, 0.672, 0.25]], "relaxed_in": "r²SCAN", "before_relaxation": {"source": "a calculated one from the Materials Project", "space_group": "P6_3/mmc", "cell": {"a": 5.565, "c": 4.465}, "sites": [["Nb", "2c", "1/3", "2/3", 0.25], ["Ir", "6h", 0.8364, 0.6728, 0.25]]}}, "values": {"formation_energy_eV_per_atom": -0.68, "energy_above_hull_meV_per_atom": 7, "cohesive_energy_eV_per_atom": 7.63, "band_gap_eV": 0.0, "states_at_fermi_level_per_eV_per_atom": 0.35, "unenhanced_sommerfeld_coefficient_mJ_per_K2_per_mol_of_atoms": 0.82, "density_g_per_cm3": 18.76, "volume_Å3_per_atom": 14.82, "magnetic_order": "none", "formation_energy_with_spin_orbit_eV_per_atom": -0.672, "band_gap_with_spin_orbit_eV": 0.0, "states_at_fermi_level_with_spin_orbit_per_eV_per_atom": 0.36, "dimensions_of_bonding": 3, "is_polar": false, "nearest_neighbours_Å": {"Ir–Ir": 2.73, "Nb–Ir": 2.76}, "neighbours": {"Nb": "12 Ir (6 at 2.76 and 6 at 2.77 Å) [anticuboctahedron]", "Ir": "8 Ir (6 at 2.73 and 2 at 2.82 Å) and 4 Nb (2 at 2.76 and 2 at 2.77 Å) [anticuboctahedron]"}, "shortest_distances_of_other_pairs_Å": {"Nb–Nb": 3.9}, "lowest_mixture_of_other_formulas": [{"formula": "NbIr2", "space_group": "I4_1/amd", "share_of_atoms": 0.75, "formation_energy_eV_per_atom": -0.64, "structure_is_from": "Alexandria"}, {"formula": "Ir", "share_of_atoms": 0.25}], "energy_above_that_mixture_meV_per_atom": -200}, "measured": ["Measured on Ir3Nb (L12, Pm-3m): density 18.8 g/cm³.", "Measured on NbIr3 (Pm-3m): volume 14.72 Å³/atom (diffraction).", "Measured on NbIr3 (Pm-3m): volume 14.75 Å³/atom (diffraction)."], "notes_on_the_results": {"notes": ["The crystal lies 7 meV per atom above another structure of this formula, one built by analogy with a form of NbRh₃, in space group P6_3/mmc too but with its atoms arranged differently. That structure has a formation energy of −0.687 eV per atom and 14.8 Å³ per atom, and is listed with 24 atoms in its primitive cell. On its own mesh of k-points, that structure's gap is zero in r²SCAN.", "Another structure of this formula, a measured one (COD 1538111) in space group Pm-3m, lies 2 meV per atom above the crystal, which counts as a tie, and has nearly the same volume.", "No lower state came from starting with parallel spins."]}, "run_times": {"relaxation_and_ground_state": ["The learned potential PET-MAD, first guess at the structure, which DFT may not use (8 atoms): 12 s on 4 vCPUs (Intel Xeon).", "r²SCAN single point, 5 runs (8 atoms): from 7 s (80 k-points, spin-polarised) to 13 s (392 k-points, spin-polarised, light settings) on 4 vCPUs (AMD EPYC), summing to 48 s.", "r²SCAN relaxation (8 atoms, 441 k-points, 4 steps): 16 s on 4 vCPUs (AMD EPYC).", "r²SCAN single point with band energies (8 atoms, 441 k-points, bands at 166 k-points): 14 s on 4 vCPUs (AMD EPYC).", "r²SCAN single point with density of states (8 atoms, 189 k-points, 1,512-point k-mesh for the density of states): 12 s on 4 vCPUs (AMD EPYC).", "r²SCAN+SOC single point with density of states (8 atoms, 189 k-points, 1,512-point k-mesh for the density of states): 19 s on 16 vCPUs (AMD EPYC).", "Together these used 12 vCPU-minutes."]}}